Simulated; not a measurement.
{"formula": "Ca3Zn2Si2", "space_group": "C2/m", "property": "electric field gradients and quadrupole couplings", "method": {"name": "r²SCAN", "program": "dft", "known_error": "In our tests on 74 crystals, 83 quadrupole couplings of various elements lay typically 10% from the measured ones, and within 25% four times in five, though small ones can be far off."}, "notes": ["The gradients are for atoms at rest. Vzz is the tensor's principal value of largest size. A coupling is the size of eQVzz/h, for the isotope's tabulated quadrupole moment Q (Stone, IAEA, INDC(NDS)-0833, 2021). A site's number counts its element's sites in the structure's order."], "caution": "Some of these results are doubtful; see the notes after them.", "values": {"sites": {"Ca1": {"Vzz_1e21_V_per_m2": -1.08, "asymmetry": 0.22, "isotope": "43Ca", "quadrupole_coupling_size_MHz": 1.06, "highest_NQR_line_MHz": 0.226}, "Ca2": {"Vzz_1e21_V_per_m2": -1.17, "asymmetry": 0.19, "isotope": "43Ca", "quadrupole_coupling_size_MHz": 1.15, "highest_NQR_line_MHz": 0.246}, "Zn": {"Vzz_1e21_V_per_m2": 11.1, "asymmetry": 0.21, "Vzz_axis": "at 85° to its shortest bond (to Si)", "isotope": "67Zn", "quadrupole_coupling_size_MHz": 32.9, "highest_NQR_line_MHz": 9.77}, "Si": {"Vzz_1e21_V_per_m2": 4.19, "asymmetry": 0.21}}}, "structure": {"cell": {"a": 10.718, "b": 4.508, "c": 7.016, "beta": 109.18}, "sites": [["Ca", "2a", 0, 0, 0], ["Ca", "4i", 0.1685, 0, 0.62], ["Zn", "4i", 0.3088, 0, 0.0676], ["Si", "4i", 0.4731, 0, 0.6613]], "relaxed_in": "r²SCAN", "starting_structure": "a calculated one from the Alexandria database"}, "ground_state": {"method": "r²SCAN", "program": "dft", "energy_above_hull_meV_per_atom": 71, "magnetic_order": "none"}, "notes_on_the_results": {"notes": ["At Ca1, Ca2 and Si, a coarser mesh of k-points may change the gradient by up to a quarter, or by 0.04 × 10²¹ V/m² where it is small."]}, "run_times": {"this_property": ["r²SCAN single point with electric field gradients, 2 runs (7 atoms): 13 s (1,323 k-points) and 27 s (2,800 k-points) on 16 vCPUs (AMD EPYC)."]}}